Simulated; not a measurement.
{"formula": "Rb3AcBi2O6", "space_group": "P-3m1", "property": "effective masses", "method": {"name": "r²SCAN without spin–orbit coupling or phonons, as the bare bands' conductivity masses, averaged over each edge's carriers at 300 K", "program": "The DFT code and BoltzTraP2 26.3.1", "known_error": "In our tests against HSE06 with spin–orbit coupling, r²SCAN's mean masses were 8% off for the electrons of 12 semiconductors and 13% off for the holes of nine, which were mostly too light."}, "notes": ["A carrier's mass is the harmonic mean over directions.", "The distance to the next band is the least at one k-point, among the states within 0.1 eV of the edge."], "structure": {"cell": {"a": 6.485, "c": 7.543}, "sites": [["Rb", "1a", 0, 0, 0], ["Rb", "2d", "1/3", "2/3", 0.3646], ["Bi", "2d", "1/3", "2/3", 0.8345], ["Ac", "1b", 0, 0, 0.5], ["O", "6i", 0.176, 0.824, 0.6978]], "relaxed_in": "r²SCAN", "starting_structure": "a calculated one from the Alexandria database"}, "values": {"electron_mass_mₑ": 0.96, "electron_masses_by_direction_mₑ": {"in the ab plane": 0.8, "along c": 1.7}, "electron_density_of_states_mass_mₑ": 1.5, "effective_density_of_conduction_states_at_300_K_per_cm3": 4.5e+19, "conduction_bottom_at": "K", "distance_to_the_next_conduction_band_eV": 0.68, "hole_mass_mₑ": 2.2, "hole_masses_by_direction_mₑ": {"in the ab plane": 2.1, "along c": 2.5}, "hole_density_of_states_mass_mₑ": 5.2, "effective_density_of_valence_states_at_300_K_per_cm3": 2.9e+20, "valence_top_at": "L", "distance_to_the_next_valence_band_eV": 0.13}, "ground_state": {"method": "r²SCAN", "program": "dft", "energy_above_hull_meV_per_atom": 0, "magnetic_order": "none"}, "notes_on_the_results": {"notes": ["The remaining notes are on the crystal's structure and ground state.", "Without spin–orbit coupling, a wide gap in r²SCAN of an oxide of Bi is typically within about 10% of the measured edge of absorption."]}, "run_times": {"this_property": ["r²SCAN single point with band energies (12 atoms, 36 k-points, bands at 31 k-points): 39 s on 4 vCPUs (Intel Xeon).", "r²SCAN single point with band energies, 4 runs (12 atoms, 36 k-points): from 14 s (bands at 254 k-points) to 27 s (bands at 320 k-points) on 16 vCPUs, summing to 86 s.", "BoltzTraP2, band interpolation and Boltzmann transport (12 atoms, 6 bands, 439 irreducible k-points): 5 s on 4 vCPUs (AMD EPYC).", "Together these used 26 vCPU-minutes."]}}